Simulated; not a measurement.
{"formula": "Mg5Ni3", "space_group": "C2/c", "property": "plasma frequency and Fermi velocity", "method": {"name": "r²SCAN", "program": "The DFT code and BoltzTraP2 26.3.1", "known_error": "In our tests on 28 metals, its plasma frequencies missed the measured ones by 13% in the median and were mostly too high, most of all in the magnets Fe and FeSn, at 1.7 and 2.6 times the measured."}, "notes": ["BoltzTraP2 interpolated the bands from 4770 irreducible k-points. The sums over the Fermi surface are at 300 K, without spin–orbit coupling. The plasma frequency is Drude's, unscreened. All electrons are taken to have one mean free path λ, which isn't calculated. Correlations that make electrons heavier are left out."], "structure": {"cell": {"a": 10.813, "b": 9.89, "c": 5.277, "beta": 114.79}, "sites": [["Mg", "4e", 0, 0.0165, 0.25], ["Mg", "8f", 0.0809, 0.2868, 0.5623], ["Mg", "8f", 0.2171, 0.4326, 0.2138], ["Ni", "4e", 0, 0.5053, 0.25], ["Ni", "8f", 0.1653, 0.1778, 0.0782]], "relaxed_in": "r²SCAN", "starting_structure": "a calculated one from the Alexandria database"}, "values": {"plasma_frequency_eV": 4.1, "rms_fermi_velocity_1e5_m_per_s": 5.04, "resistivity_times_mean_free_path_1e-16_ohm_m2": 15.3, "lowest_plasma_frequency_eV": 3.77, "highest_plasma_frequency_eV": 4.61, "resistivity_times_mean_free_path_along_best_axis_1e-16_ohm_m2": 12.3, "resistivity_times_mean_free_path_along_worst_axis_1e-16_ohm_m2": 18.3}, "ground_state": {"method": "r²SCAN", "program": "dft", "energy_above_hull_meV_per_atom": 94, "magnetic_order": "none"}, "notes_on_the_results": {"notes": ["The plasma frequency is 4.61 eV along a, 3.86 along b and 3.77 normal to the ab plane, with a root mean square of 4.10. On their own k-mesh, these sums have 0.40 states per eV and atom at the Fermi level.", "The resistivity times λ is 12.3 × 10⁻¹⁶ Ω m² at 2° from a, 16.7 along b and 18.3 at 2° from the normal to the ab plane, with a harmonic mean of 15.3."]}, "run_times": {"this_property": ["r²SCAN single point with band energies, 14 runs (16 atoms, 180 k-points): from 16 s (bands at 84 k-points) to 81 s (bands at 958 k-points) on 16 vCPUs, summing to 12 min.", "BoltzTraP2, band interpolation and Boltzmann transport, 4 runs (16 atoms, 9 bands): from 4 s (84 irreducible k-points) to 22 s (1,917 irreducible k-points) on 4 vCPUs (AMD EPYC), summing to 35 s.", "BoltzTraP2, band interpolation and Boltzmann transport (16 atoms, 9 bands, 4,770 irreducible k-points): 58 s on 32 vCPUs (AMD EPYC).", "Together these used 3.8 vCPU-hours."]}}